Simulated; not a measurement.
{"property": "adsorption energy", "adsorbate": "H2S", "adsorbate_name": "hydrogen sulfide", "adsorbate_formula": "H2S", "surface": "graphite(0001)", "series": ["Adsorption of the hydrides of Si, P, S and Cl on graphite(0001), changing the element", "Adsorption of H2S on layered materials, changing the material"], "definition": "The energy of the slab with one adsorbate, less those of the relaxed clean slab and the free adsorbate, so that a negative one means binding. It has no zero-point, thermal or spin–orbit term.", "method": "Plane-wave PAW DFT, with a dipole correction and Gaussian smearing of 0.2 eV, extrapolated to none. r²SCAN+rVV10 relaxed the slabs at a cutoff of 570 eV with a shifted 3×3 mesh. rev-vdW-DF2 and RPBE-D3 are self-consistent single points on those structures, at 510 eV. D3 is the dftd3 library's, with zero damping for RPBE. The free adsorbate is in a box, at Γ with 0.01 eV of smearing. The DFT code's cutoffs are the middle of a smooth edge, and its single points have its search for lower electronic states. The slab's runs have no spin.", "slab": "The slab was cut from the bulk crystal, with 3 sheets. The lowest 2 are held. Its cell has 150 C, and one adsorbate on one side, which is 0.77 per nm².", "search": "The learned potential PET-MAD with D3 and another learned potential proposed poses from 208 starts and 24 further moves. DFT took a few steps in 10 trials, and went on to relax 4. The search was for the whole molecule, and didn't look for its reactions, whose products may lie much lower. Starts were put in contact, so a barrier may lie between the gas and a structure here.", "known_errors": "Against 9 measured energies of hydrocarbons, N₂ and CO on graphite or graphene, r²SCAN+rVV10 passed our check. It missed them by 0.01 eV on average (3% of their mean), and changes between like cases by 0.02 eV (7%). The other methods' errors in the energies were 6% in rev-vdW-DF2 and 6% in RPBE-D3. None of those adsorbates had S, so this case counts as unchecked. In 76 adsorptions of molecules on silicon and, less often, its oxide and nitride, mostly weak ones, the mean differences from our values corrected to CCSD(T) were 8% (0.05 eV) for r²SCAN+rVV10, 10% for rev-vdW-DF2, 12% for ωB97M-V, 15% for RPBE-D3 and 17% for HSE06-D3. In 70 random cases, two searches that were at least as thorough as this one differed by over 0.05 eV in five (by up to 1.2 eV, or about 50%), and in a sixth only one of them found a minimum with the molecule whole. So a lower structure is missed in a few per cent or more. In 25 cases, 1.3 to 2 times the area moved the energy by 0.02 eV on average (1%), and 0.19 at most. In 27 cases on nine crystalline faces, a slab half as thick again moved it by 0.01 eV on average (1%) and 0.08 at most, but on rutile TiO₂(110) the thickness moved it by up to 0.3 eV (12%).", "adsorption_energy_eV": {"r²SCAN+rVV10": -0.19, "rev-vdW-DF2": -0.18, "RPBE-D3": -0.19}, "agreement": "The 3 functionals agree on the sign. They span 0.01 eV, or 5% of r²SCAN+rVV10's value.", "in_r²SCAN+rVV10": {"geometry": {"about": "A bond here is a distance within 0.4 Å of the sum of two covalent radii, or 0.3 Å with H.", "binding": "No atom of it is within bonding distance of the surface, and it has no ordinary hydrogen bond.", "pair_that_comes_nearest_to_a_bond_ang": {"adsorbate S to surface C": 3.33}, "height_of_its_lowest_S_over_the_outermost_C_ang": 3.3, "its_most_changed_bonds_free_and_adsorbed_ang": {"S–H": [[1.341, 1.343], [1.341, 1.342]]}, "largest_move_in_the_slab_but_for_H_ang": {"C": 0.1}, "shortest_distance_to_its_periodic_images_ang": 11.24}, "parts_of_the_energy_eV": {"straining_the_slab": 0.0, "straining_the_adsorbate": 0.0, "joining_the_two_in_those_shapes": -0.19}, "rVV10's_term_within_the_whole_eV": -0.12, "bader_charges_e": {"net_on_the_adsorbate's_atoms": 0.0}, "dipole_of_the_free_adsorbate_debye": 1.01, "work_function_clean_and_covered_eV": [4.29, 4.21], "vibrations": {"about": "Harmonic and unscaled. The slab is fixed. Modes against the surface are rough, and those under 100 cm⁻¹ aren't listed.", "free_per_cm": [2717, 2702, 1202], "adsorbed_per_cm": [2701, 2686, 1200, 168, 149], "change_of_zero_point_energy_on_adsorption_eV": 0.03}, "structure": {"about": "In Å, from the slab's nearest atom, with z along the outward normal.", "cell_ang": [[12.274, 0.0, 0.0], [-6.137, 10.629, 0.0], [0.0, 0.0, 24.0]], "adsorbate": ["S 0.06 -2.54 3.30", "H 0.05 -2.00 4.53", "H 0.02 -1.33 2.72"], "nearest_atoms_of_the_slab": ["C 0.00 0.00 0.00", "C 1.23 -0.71 0.00", "C -1.23 -0.71 0.00", "C 1.23 -2.13 -0.01", "C -1.23 -2.13 -0.01", "C 0.00 -2.83 -0.01", "C 0.00 -4.25 0.00", "C 0.00 1.42 0.01", "C 2.46 0.00 0.00", "C -2.46 0.00 0.00"]}}, "orbital_levels_from_the_vacuum_eV": {"about": "An empty level within 1.2 eV of the vacuum is left out.", "r²SCAN+rVV10": {"free_adsorbate": {"highest_filled": -6.54}}}, "runs_below": "They are those on the slab with its adsorbate, and any that ran out of memory. The references' had like inputs, and are left out with their warnings. The first steps were stopped after six on purpose, which the DFT code can call a failure.", "run_times": ["relaxations with a learned potential, and not DFT (153 atoms): 7 s on one shared H100.", "search for poses with the learned potential PET-MAD-S 1.6.0 and D3 (153 atoms): 1,731 s on 16 vCPUs (AMD EPYC).", "r²SCAN+rVV10 first steps from several poses in the DFT code, 3 runs (153 atoms): 617 to 1,531 s each on 8 vCPUs (AMD EPYC).", "r²SCAN+rVV10 relaxation, 4 runs (153 atoms): 128 to 3,957 s each on 8 vCPUs (AMD EPYC, Intel Xeon).", "r²SCAN+rVV10 forces at displaced structures, for vibrations, in the DFT code (153 atoms): 1,884 s on 8 vCPUs (AMD EPYC).", "r²SCAN+rVV10 single point, 3 runs (153 atoms): 140 to 279 s each on 8 vCPUs (AMD EPYC).", "rev-vdW-DF2 and RPBE single points (153 atoms): 170 s on 8 vCPUs (AMD EPYC)."]}